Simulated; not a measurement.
{"formula": "Sr2BiGeSe5", "space_group": "Cmc2_1", "property": "Bader charges", "method": {"name": "r²SCAN+rVV10, with Bader's analysis of the density", "program": "our DFT code", "known_error": "In our tests on over 100 crystals, our DFT code's and VASP's mean charges of an element differed by 0.01 e in the median, and by about 0.3 e at most, in perchlorates, where our DFT code's match a calculation with all the electrons."}, "notes": ["Sites are numbered by element in the order of the structure's list, and are given only where an element's atoms differ by 0.05 e or more.", "A Bader charge is not an oxidation state: in a salt it's usually smaller, and in an alloy it also counts how the atoms share the space.", "Our own script averages the atoms' charges, and gives any maximum of the density on a bond between two like atoms of a non-metal or metalloid to those atoms.", "Electrons between the atoms, as in an electride, count as an atom's unless the density has a maximum there.", "The values leave out spin–orbit coupling."], "structure": {"cell": {"a": 4.415, "b": 18.163, "c": 12.443}, "sites": [["Sr", "4a", 0, 0.114, 0], ["Sr", "4a", 0, 0.1205, 0.3558], ["Bi", "4a", 0, 0.2059, 0.6532], ["Ge", "4a", 0, 0.449, 0.2526], ["Se", "4a", 0, 0.0301, 0.671], ["Se", "4a", 0, 0.289, 0.9997], ["Se", "4a", 0, 0.3201, 0.3189], ["Se", "4a", 0, 0.3553, 0.677], ["Se", "4a", 0, 0.495, 0.9264]], "relaxed_in": "r²SCAN+rVV10", "starting_structure": "a calculated one from the Alexandria database"}, "values": {"mean_charges_e": {"Sr": 1.54, "Bi": 1.13, "Ge": 0.78, "Se": -1.0}, "charges_of_unlike_sites_e": {"Se1": -0.77, "Se2": -1.06, "Se3": -0.93, "Se4": -1.16, "Se5": -1.07}, "mean_basin_volumes_Å3": {"Sr": 19.8, "Bi": 24.4, "Ge": 17.1, "Se": 33.7}}, "ground_state": {"method": "r²SCAN+rVV10", "program": "our DFT code", "energy_above_hull_meV_per_atom": 26, "magnetic_order": "none"}, "notes_on_the_results": {"notes": ["The remaining notes are on the crystal's structure and ground state.", "Spin–orbit coupling takes the ground state's density of states at the Fermi level from 0.05 to 0.12 per eV per atom."]}, "run_times": {"this_property": ["Our DFT code, r²SCAN+rVV10 single point with Bader charges (18 atoms, 180 k-points): 65 s on 16 vCPUs (Intel Xeon)."]}}